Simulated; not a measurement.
{"material": "In(101) on Mo₂C(110) (ζ-Fe₂N structure)", "family": "metal films on conducting carbides and nitrides", "design": {"metal": "In(101)", "substrate": "Mo2C(110)"}, "interface": "In(101) on Mo₂C(110) (ζ-Fe₂N structure)", "metal_structure": "body-centred tetragonal", "model": "A clean film on a clean face, at 0 K. It is strained to a common cell with at least six of its atoms to a layer, and never to a smaller one or a multiple of that, even where the two lattices match, so it usually meets the face at many different sites. The work of adhesion is the work to part them, or twice the metal's surface energy if that is less. The contact angle follows from it by the Young–Dupré equation.", "method": "r²SCAN+rVV10 with PAW at 450 eV, in the DFT code. The learned potential PET-MAD searched for the face's reconstruction and the film's placing, and DFT relaxed the lowest that it found, with the ceramic's lower half held and the film's outer layers rigid. There is no dipole correction. Each material's crystal and surface energy, and an insulator's band edges, were calculated once beforehand, and aren't among this design's timed runs.", "check_against_measurements": {"summary": "The work of adhesion was compared with published wetting, mostly read at second hand (Samsonov 1980, Xiao 1996, Nicholas 1998, Frage 2002, and others). Nearly all is of liquid drops, whose works were divided by 0.78, the median ratio of the liquids' measured tensions to the calculated surface energies. Only six pairs on these crystals were scored, too few for a verdict. Changes between Ag, Cu, Co and Ni on TiN were 0.89 J/m² off, against 1.68 for predicting none. The one change of substrate was 2.7 J/m² off, against a single doubtful angle for Co on ZrN, so the least change is supported only for a change of metal. On TiN and TiC, Ag, Cu, Co and Sn came out 0.5 to 1.2 J/m² too high. Pairs that reacted in the laboratory or were disputed were left out, though some are allowed here, such as Co on TiC. The angle was not scored, and the height is unchecked. Those six are all on the rock salt structure. Two that were found later, Cu on Mo₂C and Ag on Ti₂SnC, were missed by 0.1 and 0.2 J/m². The second was calculated to wet fully, so its value is just twice silver's surface energy. The other structures are unchecked, as are films of Sb, Bi and compounds.", "properties": {"work of adhesion": {"bar": "missed, with an error in a change of 1.30 J/m² where at most 0.45 was allowed, on 4 independent changes where 8 were needed", "least_change_taken_as_resolved": "1.5 J/m²"}}}, "warnings": ["To fit the cell, the film is strained by over 7% in one direction, far more than a thick film would hold. The work to part is that strained film's, while the metal's surface energy, which sets the contact angle and caps the work of adhesion, is the unstrained one."], "caution": "Some of these results are doubtful; see the notes after them.", "work_of_adhesion_J_per_m2": 1.03, "work_to_part_J_per_m2": 2.73, "work_to_part_before_sides_relax_J_per_m2": 3.48, "work_to_part_by_PET_MAD_J_per_m2": 2.28, "given_back_as_sides_relax_J_per_m2": {"film": 0.35, "ceramic": 0.39}, "contact_angle_degrees": 0, "metal_surface_energy_J_per_m2": 0.52, "ceramic_surface_energy_mean_of_both_faces_J_per_m2": 3.33, "first_layer_above_highest_ceramic_atom_angstrom": 1.78, "first_layer_to_nearest_ceramic_atom": {"In–Mo": {"least_angstrom": 2.72, "mean_angstrom": 2.87, "film_atoms": 12, "film_atoms_near_the_least": 12, "near_means_within_angstrom": 0.35}, "In–C": {"least_angstrom": 2.42, "mean_angstrom": 3.22, "film_atoms": 12, "film_atoms_near_the_least": 4, "near_means_within_angstrom": 0.35}}, "in_the_top_angstrom_of_a_cell_of_the_bare_face": "4 Mo and 2 C", "area_angstrom2": 119.5, "film_principal_strains": [0.1, -0.0469], "angle_as_laid_between_film_shortest_in_plane_bond_and_face_shortest_repeat_degrees": 55.9, "k_mesh": [3, 2, 1], "crystals": ["Mo₂C is indexed in Pbcn, with a = 4.718 Å, b = 6.040 Å, c = 5.197 Å, as DFT relaxed it. It started from the Materials Project's entry mp-1552, which PET-MAD relaxed first."], "structure_relaxed_by_PET_MAD": {"cell_angstrom": [[-7.664, 5.197, 0.0], [-7.664, -10.395, 0.0], [0.0, 0.0, 30.937]], "elements": ["Mo", "Mo", "Mo", "Mo", "Mo", "Mo", "Mo", "Mo", "Mo", "Mo", "Mo", "Mo", "C", "C", "C", "C", "C", "C", "C", "C", "C", "C", "C", "C", "Mo", "Mo", "Mo", "Mo", "Mo", "Mo", "Mo", "Mo", "Mo", "Mo", "Mo", "Mo", "Mo", "Mo", "Mo", "Mo", "Mo", "Mo", "Mo", "Mo", "Mo", "Mo", "Mo", "Mo", "C", "C", "C", "C", "C", "C", "C", "C", "C", "C", "C", "C", "Mo", "Mo", "Mo", "Mo", "Mo", "Mo", "Mo", "Mo", "Mo", "Mo", "Mo", "Mo", "Mo", "Mo", "Mo", "Mo", "Mo", "Mo", "Mo", "Mo", "Mo", "Mo", "Mo", "Mo", "C", "C", "C", "C", "C", "C", "C", "C", "C", "C", "C", "C", "Mo", "Mo", "Mo", "Mo", "Mo", "Mo", "Mo", "Mo", "Mo", "Mo", "Mo", "Mo", "In", "In", "In", "In", "In", "In", "In", "In", "In", "In", "In", "In", "In", "In", "In", "In", "In", "In", "In", "In", "In", "In", "In", "In", "In", "In", "In", "In", "In", "In", "In", "In", "In", "In", "In", "In", "In", "In", "In", "In", "In", "In", "In", "In", "In", "In", "In", "In"], "positions_angstrom": [[-11.03, -2.988, 5.5], [-3.366, 2.209, 5.5], [-3.366, -2.988, 5.5], [-14.864, -4.809, 5.5], [-7.199, 0.388, 5.5], [-7.199, -4.809, 5.5], [-8.489, -2.085, 6.356], [-8.489, -7.283, 6.356], [-8.489, 3.112, 6.356], [-4.656, -5.712, 6.356], [-12.32, -5.712, 6.356], [-4.656, -0.514, 6.356], [-10.36, -1.188, 5.951], [-10.36, -6.386, 5.951], [-2.696, -1.188, 5.951], [-6.528, -6.607, 5.952], [-6.528, 3.788, 5.952], [-6.528, -1.41, 5.952], [-7.717, -3.892, 7.166], [-7.717, -9.089, 7.166], [-7.717, 1.306, 7.166], [-11.549, -3.905, 7.166], [-3.885, 1.293, 7.166], [-3.885, -3.905, 7.166], [-9.634, -4.823, 7.127], [-1.97, 0.374, 7.127], [-9.634, 0.374, 7.127], [-13.467, -2.974, 7.127], [-5.802, 2.224, 7.127], [-5.802, -2.974, 7.127], [-6.932, -5.63, 8.102], [-14.597, -5.63, 8.102], [-6.932, -0.432, 8.102], [-10.766, -2.167, 8.102], [-10.766, -7.365, 8.102], [-3.101, -2.167, 8.102], [-8.235, -2.992, 8.992], [-8.235, -8.189, 8.992], [-8.235, 2.206, 8.992], [-12.068, -4.805, 8.992], [-4.404, 0.393, 8.992], [-4.404, -4.805, 8.992], [-5.556, -7.382, 9.909], [-5.556, 3.013, 9.909], [-5.556, -2.185, 9.909], [-9.388, -0.414, 9.909], [-9.388, -5.612, 9.909], [-1.724, -0.414, 9.909], [-7.485, -6.497, 9.95], [-7.485, 3.898, 9.95], [-7.485, -1.299, 9.95], [-11.317, -1.299, 9.95], [-11.317, -6.497, 9.95], [-3.652, -1.299, 9.95], [-12.482, -3.906, 10.852], [-4.815, 1.295, 10.85], [-4.811, -3.904, 10.853], [-8.648, -3.899, 10.858], [-8.65, -9.092, 10.861], [-8.641, 1.308, 10.848], [-14.409, -4.802, 10.918], [-6.739, 0.396, 10.907], [-6.738, -4.803, 10.907], [-10.572, -2.996, 10.912], [-10.57, -8.191, 10.917], [-2.902, -2.998, 10.894], [-11.746, -0.406, 11.817], [-11.735, -5.596, 11.825], [-4.083, -0.406, 11.802], [-7.906, -2.206, 11.817], [-7.911, -7.391, 11.822], [-7.919, 3.01, 11.821], [-12.944, -2.997, 12.702], [-5.298, 2.206, 12.693], [-5.292, -2.986, 12.689], [-9.126, -4.808, 12.714], [-1.467, 0.414, 12.732], [-9.124, 0.38, 12.678], [-6.467, -5.548, 13.668], [-14.152, -5.57, 13.673], [-6.483, -0.391, 13.685], [-10.322, -2.241, 13.676], [-10.293, -7.428, 13.687], [-2.639, -2.208, 13.654], [-12.234, -1.306, 13.723], [-12.228, -6.498, 13.704], [-4.568, -1.294, 13.69], [-8.412, -1.316, 13.688], [-8.39, -6.496, 13.724], [-8.4, 3.921, 13.748], [-9.519, -3.902, 14.61], [-9.536, -9.045, 14.696], [-9.531, 1.313, 14.546], [-13.342, -3.909, 14.584], [-5.719, 1.254, 14.576], [-5.696, -3.865, 14.601], [-7.609, -3.036, 14.559], [-7.62, -8.261, 14.51], [-7.617, 2.138, 14.497], [-11.434, -4.774, 14.577], [-3.778, 0.471, 14.473], [-3.782, -4.744, 14.507], [-8.931, -0.367, 15.472], [-8.709, -5.506, 15.531], [-1.248, -0.357, 15.55], [-12.739, -2.234, 15.527], [-5.042, 2.932, 15.46], [-4.872, -2.272, 15.494], [-8.952, 4.921, 18.496], [-11.371, 6.179, 17.25], [-10.098, 2.265, 16.736], [-12.68, -2.551, 18.428], [-14.796, 7.794, 17.391], [-14.171, 4.712, 16.827], [-13.671, 0.189, 16.74], [-15.674, -2.576, 17.301], [-9.197, -0.209, 18.338], [-17.8, 2.488, 16.66], [-18.538, -1.098, 17.237], [-13.781, -4.993, 16.727], [-7.572, 2.131, 20.244], [-10.652, 3.295, 20.226], [-11.446, 0.18, 20.15], [-10.387, -3.176, 20.245], [-12.449, 5.873, 20.041], [-12.856, 2.458, 18.427], [-14.438, -0.838, 20.244], [-14.196, -4.716, 20.157], [-14.985, 3.586, 20.211], [-16.189, 0.632, 18.395], [-16.929, -2.936, 20.141], [-19.37, -1.155, 20.108], [-6.629, 3.785, 22.738], [-9.184, 5.518, 22.738], [-9.823, 2.053, 22.738], [-10.461, -1.412, 22.738], [-11.739, 7.25, 22.738], [-12.378, 3.785, 22.738], [-13.016, 0.32, 22.738], [-13.655, -3.145, 22.738], [-14.932, 5.518, 22.738], [-15.571, 2.053, 22.738], [-16.21, -1.412, 22.738], [-18.765, 0.32, 22.738], [-8.669, 3.617, 25.437], [-11.224, 5.35, 25.437], [-11.863, 1.884, 25.437], [-12.502, -1.58, 25.437], [-13.779, 7.082, 25.437], [-14.418, 3.617, 25.437], [-15.056, 0.152, 25.437], [-15.695, -3.313, 25.437], [-9.308, 0.152, 25.437], [-17.611, 1.884, 25.437], [-18.25, -1.58, 25.437], [-13.14, -5.046, 25.437]]}, "structure_relaxed_by_DFT": {"cell_angstrom": [[-7.664, 5.197, 0.0], [-7.664, -10.395, 0.0], [0.0, 0.0, 30.937]], "elements": ["Mo", "Mo", "Mo", "Mo", "Mo", "Mo", "Mo", "Mo", "Mo", "Mo", "Mo", "Mo", "C", "C", "C", "C", "C", "C", "C", "C", "C", "C", "C", "C", "Mo", "Mo", "Mo", "Mo", "Mo", "Mo", "Mo", "Mo", "Mo", "Mo", "Mo", "Mo", "Mo", "Mo", "Mo", "Mo", "Mo", "Mo", "Mo", "Mo", "Mo", "Mo", "Mo", "Mo", "C", "C", "C", "C", "C", "C", "C", "C", "C", "C", "C", "C", "Mo", "Mo", "Mo", "Mo", "Mo", "Mo", "Mo", "Mo", "Mo", "Mo", "Mo", "Mo", "Mo", "Mo", "Mo", "Mo", "Mo", "Mo", "Mo", "Mo", "Mo", "Mo", "Mo", "Mo", "C", "C", "C", "C", "C", "C", "C", "C", "C", "C", "C", "C", "Mo", "Mo", "Mo", "Mo", "Mo", "Mo", "Mo", "Mo", "Mo", "Mo", "Mo", "Mo", "In", "In", "In", "In", "In", "In", "In", "In", "In", "In", "In", "In", "In", "In", "In", "In", "In", "In", "In", "In", "In", "In", "In", "In", "In", "In", "In", "In", "In", "In", "In", "In", "In", "In", "In", "In", "In", "In", "In", "In", "In", "In", "In", "In", "In", "In", "In", "In"], "positions_angstrom": [[-11.03, -2.988, 5.5], [-3.366, 2.209, 5.5], [-3.366, -2.988, 5.5], [-14.864, -4.809, 5.5], [-7.199, 0.388, 5.5], [-7.199, -4.809, 5.5], [-8.489, -2.085, 6.356], [-8.489, -7.283, 6.356], [-8.489, 3.112, 6.356], [-4.656, -5.712, 6.356], [-12.32, -5.712, 6.356], [-4.656, -0.514, 6.356], [-10.36, -1.188, 5.951], [-10.36, -6.386, 5.951], [-2.696, -1.188, 5.951], [-6.528, -6.607, 5.952], [-6.528, 3.788, 5.952], [-6.528, -1.41, 5.952], [-7.717, -3.892, 7.166], [-7.717, -9.089, 7.166], [-7.717, 1.306, 7.166], [-11.549, -3.905, 7.166], [-3.885, 1.293, 7.166], [-3.885, -3.905, 7.166], [-9.634, -4.823, 7.127], [-1.97, 0.374, 7.127], [-9.634, 0.374, 7.127], [-13.467, -2.974, 7.127], [-5.802, 2.224, 7.127], [-5.802, -2.974, 7.127], [-6.932, -5.63, 8.102], [-14.597, -5.63, 8.102], [-6.932, -0.432, 8.102], [-10.766, -2.167, 8.102], [-10.766, -7.365, 8.102], [-3.101, -2.167, 8.102], [-8.235, -2.992, 8.992], [-8.235, -8.189, 8.992], [-8.235, 2.206, 8.992], [-12.068, -4.805, 8.992], [-4.404, 0.393, 8.992], [-4.404, -4.805, 8.992], [-5.556, -7.382, 9.909], [-5.556, 3.013, 9.909], [-5.556, -2.185, 9.909], [-9.388, -0.414, 9.909], [-9.388, -5.612, 9.909], [-1.724, -0.414, 9.909], [-7.485, -6.497, 9.95], [-7.485, 3.898, 9.95], [-7.485, -1.299, 9.95], [-11.317, -1.299, 9.95], [-11.317, -6.497, 9.95], [-3.652, -1.299, 9.95], [-12.474, -3.91, 10.862], [-4.81, 1.295, 10.858], [-4.81, -3.909, 10.859], [-8.646, -3.896, 10.867], [-8.646, -9.085, 10.868], [-8.638, 1.311, 10.854], [-14.416, -4.779, 10.887], [-6.748, 0.415, 10.887], [-6.747, -4.784, 10.878], [-10.586, -3.013, 10.894], [-10.582, -8.209, 10.899], [-2.915, -3.019, 10.871], [-11.753, -0.414, 11.815], [-11.745, -5.611, 11.821], [-4.084, -0.409, 11.8], [-7.92, -2.199, 11.815], [-7.922, -7.376, 11.82], [-7.922, 3.018, 11.812], [-13.003, -2.992, 12.7], [-5.35, 2.213, 12.69], [-5.35, -2.988, 12.679], [-9.178, -4.819, 12.706], [-1.511, 0.407, 12.716], [-9.181, 0.376, 12.671], [-6.507, -5.574, 13.613], [-14.192, -5.585, 13.63], [-6.525, -0.393, 13.629], [-10.364, -2.22, 13.625], [-10.335, -7.428, 13.638], [-2.683, -2.206, 13.588], [-12.273, -1.302, 13.725], [-12.255, -6.485, 13.712], [-4.601, -1.292, 13.677], [-8.447, -1.316, 13.692], [-8.426, -6.508, 13.747], [-8.44, 3.906, 13.723], [-9.596, -3.905, 14.547], [-9.604, -9.076, 14.648], [-9.615, 1.3, 14.502], [-13.42, -3.905, 14.542], [-5.784, 1.271, 14.545], [-5.778, -3.865, 14.551], [-7.685, -3.031, 14.567], [-7.688, -8.264, 14.552], [-7.688, 2.14, 14.511], [-11.499, -4.769, 14.605], [-3.852, 0.468, 14.499], [-3.858, -4.752, 14.534], [-8.884, -0.32, 15.443], [-8.755, -5.477, 15.509], [-1.248, -0.371, 15.508], [-12.755, -2.263, 15.498], [-5.067, 2.923, 15.442], [-4.899, -2.292, 15.443], [-8.886, 4.928, 18.436], [-11.384, 6.17, 17.272], [-10.146, 2.308, 16.673], [-12.652, -2.467, 18.406], [-14.854, 7.688, 17.32], [-14.144, 4.688, 16.76], [-13.668, 0.182, 16.665], [-15.595, -2.436, 17.316], [-9.116, -0.1, 18.334], [-17.805, 2.601, 16.619], [-18.549, -1.092, 17.174], [-13.85, -5.027, 16.703], [-7.666, 2.211, 20.167], [-10.664, 3.312, 20.108], [-11.52, 0.127, 19.989], [-10.381, -3.214, 20.177], [-12.542, 5.834, 20.018], [-12.872, 2.426, 18.385], [-14.502, -0.826, 20.169], [-13.964, -4.839, 20.036], [-14.989, 3.553, 20.112], [-16.144, 0.726, 18.304], [-16.728, -3.067, 20.125], [-19.118, -1.266, 20.063], [-6.633, 3.804, 22.602], [-9.188, 5.536, 22.602], [-9.826, 2.071, 22.602], [-10.465, -1.394, 22.602], [-11.742, 7.269, 22.602], [-12.381, 3.804, 22.602], [-13.02, 0.339, 22.602], [-13.658, -3.126, 22.602], [-14.936, 5.536, 22.602], [-15.575, 2.071, 22.602], [-16.213, -1.394, 22.602], [-18.768, 0.339, 22.602], [-8.673, 3.635, 25.301], [-11.228, 5.368, 25.301], [-11.866, 1.903, 25.301], [-12.505, -1.562, 25.301], [-13.783, 7.1, 25.301], [-14.421, 3.635, 25.301], [-15.06, 0.17, 25.301], [-15.699, -3.295, 25.301], [-9.312, 0.17, 25.301], [-17.615, 1.903, 25.301], [-18.254, -1.562, 25.301], [-13.144, -5.027, 25.301]]}, "work_of_adhesion_is_capped": "The calculated work to part is larger than the metal's own work of cohesion, so the work of adhesion is the latter. The work to part is the interface's, and a margin of under about 0.1 J/m² doesn't settle which would break first.", "notes_on_the_results": {"warnings": ["The first layer's atoms have moved sideways against one another by 0.9 Å in rms, so that layer has turned or rearranged under the rest of the film, and the results are for that structure. In PET-MAD this placing takes 2.28 J/m² to part, against a median of 2.26 for all 16.", "In every placing that PET-MAD tried, some atom left its layer, so this interface is not abrupt."]}, "run_times": ["search of a film's placings with PET-MAD (156 atoms): 305 s on 16 vCPUs (AMD EPYC).", "r²SCAN+rVV10 relaxation of a slab, 6 runs (48 to 156 atoms): 50 to 842 s each on 16 vCPUs (AMD EPYC)."]}